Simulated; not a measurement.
{"formula": "ScCu", "space_group": "Pm-3m", "property": "the formation energy and the cohesive energy", "method": {"name": "the RPA on formation and cohesion, starting from the crystal as relaxed in r²SCAN", "program": "VASP 6.6.1", "as_run": ["VASP calculated the energy by the RPA, with exact exchange, on r²SCAN's orbitals, for the structure that r²SCAN relaxed, and moved no atom."], "by_quantity": ["formation energy, cohesive energy: RPA"], "in_general": "Exact exchange plus correlation in the random-phase approximation (RPA), on r²SCAN's orbitals, for the relaxed crystal, its elements and most free atoms, without vibrations. It takes metals and magnets. In our tests it missed 41 measured formation enthalpies by 0.05 eV per atom on average, and r²SCAN by 0.07. Twelve light insulators' cohesive energies were 0.1 to 0.4 eV per atom below the measurements in Goldzak et al. (2022). VASP gives the exchange and correlation energies. In a second check, our DFT code repeats them for the crystal and most elements, but no free atom. Our own scripts combine and extrapolate runs with several cutoffs, k-meshes, boxes and frozen cores.", "caveats": ["The error is judged from the changes with the k-mesh and from tests against a second program. The cohesive energy's error also has an allowance for the free atoms, which is largest, and partly a guess, for an open d shell. Both errors leave out the RPA's own error.", "The RPA's orbitals, r²SCAN's and not PBEsol's, were chosen here partly because they matched measured energies and volumes slightly better, in tests that may have included this crystal."]}, "notes": ["VASP calculated the energy by the RPA, with exact exchange, on r²SCAN's orbitals, for the structure that r²SCAN relaxed, and moved no atom.", "The error is judged from the changes with the k-mesh and from tests against a second program. The cohesive energy's error also has an allowance for the free atoms, which is largest, and partly a guess, for an open d shell. Both errors leave out the RPA's own error. Between two forms of one formula the elements cancel, which usually leaves an error of 0.01 to 0.025 eV per atom. The calculations went as far as 216 k-points for ScCu."], "values": {"formation_energy_by_the_RPA_in_eV_per_atom": -0.27, "cohesive_energy_by_the_RPA_in_eV_per_atom": 3.86}, "structure": {"cell": {"a": 3.236}, "sites": [["Sc", "1a", 0, 0, 0], ["Cu", "1b", 0.5, 0.5, 0.5]], "relaxed_in": "r²SCAN", "starting_structure": "a measured one from the Crystallography Open Database"}, "notes_on_the_results": {"notes": ["Formation energy by the RPA: −0.27 ± 0.03 eV per atom, from hcp Sc (space group P6_3/mmc) and fcc Cu (space group Fm-3m), whose energies were found beforehand. Solid Sc and Cu are as r²SCAN+rVV10 relaxed them.", "r²SCAN itself gives a formation energy of −0.270 eV per atom. From the RPA's forms of the elements, without the false moments that it gives metallic Sc, it would give about −0.29.", "Cohesive energy by the RPA: 3.86 ± 0.15 eV per atom, from free atoms, without zero-point motion. For comparison, it gives 3.9 ± 0.3 for hcp Sc and 3.26 for fcc Cu, in eV per atom.", "r²SCAN itself gives a cohesive energy of 4.23 eV per atom."], "on_the_method": {"uncertainty_of_the_calculation": {"formation energy": "0.03 eV per atom", "cohesive energy": "0.15 eV per atom"}}}, "run_times": {"this_calculation": ["Choice of k-meshes: 1 s on 4 vCPUs (AMD EPYC).", "VASP, r²SCAN ground state (2 atoms, 18×18×18 k-mesh): 56 s on 16 vCPUs (Intel Xeon).", "VASP, RPA@r²SCAN total energy with its ground state (2 atoms, 4×4×4 k-mesh, 540 eV cutoff, all bands, 360 eV response cutoff): 13 min on 16 vCPUs (AMD EPYC).", "VASP, RPA@r²SCAN total energy at reduced cutoffs with its ground state, 3 runs (2 atoms, 400 eV cutoff, bands to 212 eV, 144 eV response cutoff): from 62 s (4×4×4 k-mesh) to 3.1 min (6×6×6 k-mesh) on 16 vCPUs, summing to 5.4 min.", "Together these used 5.1 vCPU-hours."]}}